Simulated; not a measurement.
{"property": "XPS core-level shifts at a defect", "host": "zinc-blende InP", "formula": "InP", "space_group": "F-43m", "defect": "Ga on a site of P", "symbol": "Ga_P(-2)", "charge": -2, "series": ["Core-level shifts of the host's atoms around a guest on a site of P in zinc-blende InP"], "method": "Every value is calculated by DFT, and not measured, in the plane-wave PAW program VASP 6.6.1. The cell has 216 sites, on a lattice from r²SCAN in our DFT code, with one mean-value k-point, a cutoff of 410 eV, a finer grid for the density than usual and the PAW files Ga_d_GW, In and P_GW. The In that gets a hole has In_d instead, whose d shell is in the valence, both with the hole and without, but not in the relaxation or the table of atoms. The start is the lowest state of this charge in an earlier search of many sites, shapes and spins, in r²SCAN and HSE06. Its relaxation is in the meta-GGA r²SCAN, as a closed shell. That state's bonds, charges and core levels are used to choose at most three atoms, within 5.5 Å of the defect. On that structure, r²SCAN, the screened hybrid HSE06 and the GGA PBEsol give each one's binding energy as the difference of two total energies (ΔSCF), without and with a whole core hole. Its electron leaves the cell, the valence electrons relax, and the atoms and the other core electrons are held. The hole has no spin, and there is no spin–orbit coupling. Such an energy holds a constant of the PAW file, so only its shift is given, from a reference in the same supercell. Our own code aligns each cell with the perfect one by its far atoms' core levels, and takes out the potential of a charged defect's images, as Kumagai and Oba's point charges (Phys. Rev. B 89, 195205) in the crystal's calculated static permittivity. Bader charges are from critic2, with the smooth valence density summed in the whole density's basins, so they can differ from all-electron ones. The warm-ups start from neutral atoms' density, which in a charged cell draws a harmless warning from VASP's mixer (BRMIX).", "definitions": "A positive shift is to a higher binding energy. It's that between two peaks of one sample, with one Fermi level, in the limit of few defects. A defect that moves the Fermi level also moves all the peaks together, which isn't counted. A charged defect's own potential is counted, with no screening by free carriers or by a nearby defect of the other sign. The initial-state part is from the Kohn–Sham core level in the ground state, and the screening part is the rest, which is negative where the electrons screen the hole better than at the reference. The final state is the one that an SCF with a closed shell reached, and there are no satellites, widths or intensities. Few atoms lie beside a dilute defect, so a shift doesn't show that its peak could be seen. A small v is a vacancy.", "lab_check": "This method missed its lab check, whose mark was a mean miss of 25%. On 36 shifts of a host's atom with one or two known bonds changed, r²SCAN's mean miss was 0.63 eV, or 56% of the measured shifts' mean size (59% in HSE06 and 52% in PBEsol). Of the 34 that were measured at 0.3 eV or more, it gave 33 the right sign and 1 almost no shift, but it gave the smaller shift of Si–H in silicon the wrong sign. All are lines of O, C, Si, Ge or As, so no metal's line was checked, and none was measured at a lone defect in a bulk crystal. They are of the same bond at a surface, at an interface or in a film, where its strain, screening and charge differ. Our shift was too large in 13 of the 14 where our defect was charged (mostly O–H), and too small in 15 of the 22 where it was neutral. On 6 shifts between two forms of a guest, mostly in heavily doped or implanted samples, r²SCAN's mean miss was 2.55 eV (89%), with every sign right. Most of that miss is from two shifts in SiO₂ between forms of opposite charge, which it made about 2.5 times too large.", "known_error": "In our tests in r²SCAN, a cell about twice as large moved 35 shifts at 16 charged defects by a mean 0.02 eV (1.5% of their mean size) and at most 0.08, and 12 shifts at 6 neutral ones by a mean 0.04 eV (6%) and at most 0.15, at a deep defect in silicon. A cutoff of 600 eV with harder PAW files for the light elements moved 20 shifts by a mean 0.01 eV (0.7%). Like atoms' core levels in the perfect cells differ by up to 0.04 eV, and mostly by under 0.01, so a shift of under 0.1 eV means little. Searching 61 defects again, with three times the random moves, found a lower state at 7 of their 183 stable charges (4%).", "notes": ["Ga's own line isn't given, as this defect is the reference for Ga's other forms in this crystal.", "With one k-point, atoms that should be alike beside a deep defect in silicon can differ in their places and shifts, and the most shifted of them is the one given. This host's narrow gap probably gives it the same error.", "In our tests on a few gas molecules, the frozen core of this PAW file for P made P 2p shifts about 8% larger than all-electron ΔSCF's in PySCF."], "lines": [{"line": "In 3d", "atom": "In2", "which": "the In whose bonds the defect changes most, or one of several such, which is on or near a site of its own, 2.5 Å from the nearest part of the defect", "neighbours_in_r²SCAN": "1 Ga at 2.50 Å and 3 P at 2.60 Å", "Bader_charge_in_r²SCAN_e": 0.56, "against": "the line of In in the perfect crystal", "shift_eV": {"r²SCAN": -1.17, "HSE06": -1.2, "PBEsol": -1.07}, "agreement_between_methods": "The three methods agree on the sign. They span 0.13 eV, or 11% of their mean size.", "parts_in_r²SCAN_eV": {"initial_state": -1.07, "screening": -0.1}, "alignment_and_images_included_in_r²SCAN_eV": -0.34, "reference_sites_in_r²SCAN": [{"neighbours": "4 P at 2.56 Å", "Bader_charge_e": 0.84}]}, {"line": "P 2p", "atom": "P11", "which": "of the P at and around the defect, the one with the largest initial-state shift, which is on or near a site of its own, 4.2 Å from the nearest part of the defect", "neighbours_in_r²SCAN": "4 In at 2.53 to 2.60 Å", "Bader_charge_in_r²SCAN_e": -0.84, "against": "the line of P in the perfect crystal", "shift_eV": {"r²SCAN": -0.58, "HSE06": -0.59, "PBEsol": -0.53}, "agreement_between_methods": "The three methods agree on the sign. They span 0.06 eV, or 11% of their mean size.", "parts_in_r²SCAN_eV": {"initial_state": -0.56, "screening": -0.02}, "alignment_and_images_included_in_r²SCAN_eV": -0.33, "reference_sites_in_r²SCAN": [{"neighbours": "4 In at 2.56 Å", "Bader_charge_e": -0.84}]}], "structure_in_r²SCAN": {"shape": "One Ga lies on a 4-fold site of P, with 4 In at 2.50 Å.", "largest_force_eV_per_Å": 0.03, "triplet_above_the_closed_shell_at_this_structure_and_k_point_eV": 1.21, "primitive_cell_Å": ["2.9534 -2.9534 0.0000", "-2.9534 0.0000 -2.9533", "2.9534 2.9534 0.0000"], "supercell_matrix": [[-3, -6, -3], [-3, 0, 3], [-3, 0, -3]], "nearest_image_Å": 17.7}, "run_times": ["r²SCAN relaxation in VASP, with core levels and a triplet's single point (216 atoms): 1,036 s on 16 vCPUs (Intel Xeon).", "r²SCAN relaxation of the perfect cell in VASP, with core levels (216 atoms): 573 s on 16 vCPUs (AMD EPYC).", "r²SCAN single point in VASP, and its Bader charges in critic2, 2 runs (216 atoms): 1,054 to 1,065 s each on 16 vCPUs (AMD EPYC, Intel Xeon).", "r²SCAN single points without a core hole and with each, in VASP, from a semilocal warm-up, 4 runs (216 atoms): 1,390 to 4,578 s each on 16 vCPUs (AMD EPYC).", "HSE06 single point without a core hole, in VASP, from a semilocal warm-up, 4 runs (216 atoms): 1,921 to 4,408 s each on 16 vCPUs (AMD EPYC).", "HSE06 single point with a core hole, in VASP, from a semilocal warm-up, 4 runs (216 atoms): 2,027 to 3,275 s each on 16 vCPUs (AMD EPYC).", "PBEsol single points without a core hole and with each, in VASP, from a semilocal warm-up, 4 runs (216 atoms): 464 to 1,347 s each on 16 vCPUs (AMD EPYC, Intel Xeon).", "PBEsol single point without a core hole, in VASP, from a semilocal warm-up (216 atoms): 208 s on 16 vCPUs (AMD EPYC)."]}